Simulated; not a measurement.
{"formula": "Nb2Rh2GaSb", "space_group": "I-42d", "property": "dielectric response", "method": {"name": "r²SCAN perturbation theory, at 0 K", "program": "dft"}, "notes": ["In our tests on crystals that have gaps under 1.5 eV and no Pb or Bi, the electronic permittivity was up to 40% off.", "The indices and the reflectance, at normal incidence, hold well below the gap and above the vibrations, and the polarisability is by Clausius and Mossotti's relation. A single permittivity is a mean over directions, and the single index and the reflectance follow from the mean electronic permittivity. The principal indices are listed lowest first, and the birefringence is their spread.", "Tensors have x along a and y in the plane of a and b, and a Born tensor is that of the atom at its site's listed position, with a row for each direction of the field.", "The listed frequencies are harmonic, at Γ and transverse, with each degenerate set given once. Stability away from Γ wasn't calculated.", "The static permittivity is for a cell that keeps its shape, so it leaves out any part from a piezoelectric strain.", "The values leave out spin–orbit coupling.", "The remaining notes are on the crystal's structure and ground state.", "In an intermetallic compound, boride, carbide or silicide of a transition metal, the gap in r²SCAN can be too wide as well as too narrow."], "caution": "Some of these results are doubtful; see the notes after them.", "values": {"static_permittivity": 31.0, "electronic_permittivity": 21.8, "ionic_permittivity": 9.25, "refractive_index": 4.67, "principal_refractive_indices": [4.656, 4.67, 4.67], "birefringence": 0.014, "reflectance_below_the_gap": 0.419, "electronic_polarisability_Å3_per_formula_unit": 23.3, "static_permittivity_tensor": [[31.1, 0, 0], [0, 31.1, 0], [0, 0, 30.8]], "electronic_permittivity_tensor": [[21.8, 0, 0], [0, 21.8, 0], [0, 0, 21.7]], "born_charges_e": [{"site": "Nb", "mean": 4.33, "tensor": [[4.57, 0.44, 0], [0.57, 4.14, 0], [0, 0, 4.29]]}, {"site": "Rh", "mean": -5.65, "tensor": [[-5.69, 0, 0], [0, -5.65, 0.07], [0, -0.24, -5.62]]}, {"site": "Ga", "mean": 1.14, "tensor": [[1.18, 0.11, 0], [-0.11, 1.18, 0], [0, 0, 1.04]]}, {"site": "Sb", "mean": 1.5, "tensor": [[1.44, -0.22, 0], [0.22, 1.44, 0], [0, 0, 1.63]]}], "infrared_active_frequencies_cm-1": [114, 123, 138, 143, 156, 175, 187, 194, 214, 220, 229, 239, 244, 250], "permittivity_that_each_adds": [0.02, 0.0, 0.05, 0.01, 0.11, 0.06, 0.15, 0.12, 1.47, 1.4, 3.67, 1.44, 0.54, 0.21], "other_optical_frequencies_cm-1": [123, 154, 185, 185, 195, 200, 226, 227, 238], "highest_polar_longitudinal_frequency_cm-1": 274}, "structure": {"cell": {"a": 6.069, "c": 12.111}, "sites": [["Nb", "8c", 0, 0, 0.2441], ["Rh", "8d", 0.2461, 0.25, 0.125], ["Ga", "4a", 0, 0, 0], ["Sb", "4b", 0, 0, 0.5]], "relaxed_in": "r²SCAN", "starting_structure": "a calculated one from the Open Quantum Materials Database"}, "ground_state": {"method": "r²SCAN", "program": "dft", "energy_above_hull_meV_per_atom": 3, "magnetic_order": "none"}, "notes_on_the_results": {"notes": ["The k-mesh may be coarse for the vibrations. It wasn't refined further, since a small error in their forces would change the static permittivity by under 4%.", "The least direct gap is only 0.51 eV in r²SCAN, whose gaps are usually too narrow, so the electronic permittivity and the figures that grow with it may be too large. In our tests r²SCAN's ε∞ was 7% above measurement in GaAs, but 29% in Cu₂O, whose band edge has d states.", "Of the 9.25 that the ions add to the mean permittivity, 3.67 comes from the vibration at 229 cm⁻¹ (kinetic energy 53% Rh, 25% Nb and 17% Sb), 1.47 from that at 214 cm⁻¹ (61% Rh, 24% Ga and 13% Nb) and 1.44 from that at 239 cm⁻¹ (68% Rh, 17% Sb and 14% Nb). The lowest vibration that adds 0.1 or more is at 156 cm⁻¹ (58% Nb and 39% Rh), and adds 0.11. The polar vibrations' mean frequency, weighted by what each adds and taken over inverse squares, is 224 cm⁻¹.", "The lowest optical vibration's kinetic energy is 58% Sb, 31% Rh and 11% Nb, and the highest one's 44% Nb, 31% Sb and 25% Rh."], "on_the_method": {"known_error": "In our tests against measurements, in r²SCAN, electronic permittivities over 5, in transition metals' compounds, were typically 16% too high (12 crystals), and static ones from 20 to 40 were 16% off (20, mostly measured at room temperature)."}}, "run_times": {"this_property": ["r²SCAN DFPT Γ-point phonons, permittivity and Born charges with their ground state (12 atoms, 200 k-points, further k-points of its own for the field's response): 4.5 min on 16 vCPUs (Intel Xeon)."]}}